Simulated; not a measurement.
{"formula": "MgZnSe2", "space_group": "P-4m2", "property": "a dopant's or impurity's charge states, levels and formation energy", "of": {"defect": "C on Mg's site"}, "series": ["Guests on Mg's site in MgZnSe2 (P-4m2)", "C on Mg's site in different crystals"], "results": {"r²SCAN+rVV10": {"method": {"name": "r²SCAN+rVV10 supercell at one k-point, searched from several starting structures in PBEsol, corrected for its size, and set against HSE06's band edges, with the energies of the states that are stable or nearly so from a larger supercell of 96 atoms", "program": "VASP 6.6.1 for the supercells and the alignment of the band edges, and our DFT code for the host's permittivities, gap in HSE06 and competing phases, with our own scripts for the search, the relaxations and the size correction", "known_error": "As it's run here, against 16 measured levels of s and p elements on a site (12 in Si or Ge), this method was 0.09 eV off on average, or 7% of the gap (34% at worst), where guessing mid-gap is 31% off. That passed our mark. It gave no value for 2 more. The tests of the method as it's run here weren't blind: the calculation, and our rules for which values count, were refined after results on those cases had been seen, though nothing was fitted to them. Formation energies were checked only for 8 interstitial 3d metals in Si, and were 0.43 eV (16%) from measured ones on average, and mostly too low.", "formation_energies": "They are VASP's, all shifted by under 0.01 eV, which is our DFT code's difference from it on single points at a charge of 0, each with its own elements. That is because VASP's PAW files here are lighter."}, "values": {"host_band_gap_in_HSE06_eV": 2.94, "stable_charges": [2, 1, 0, -1, -2], "transition_levels": [{"charges": "+2/+1", "above_valence_band_eV": 1.03, "below_conduction_band_eV": 1.91}, {"charges": "+1/0", "above_valence_band_eV": 1.4, "below_conduction_band_eV": 1.55}, {"charges": "0/-1", "above_valence_band_eV": 1.82, "below_conduction_band_eV": 1.12}, {"charges": "-1/-2", "above_valence_band_eV": 2.54, "below_conduction_band_eV": 0.41}], "formation_energy_with_fermi_level_at_valence_band_top_eV": {"+2": 2.49, "+1": 3.53, "0": 4.92, "-1": 6.74, "-2": 9.28, "-3": 12.82}, "formation_energy_with_fermi_level_in_mid_gap_eV": 4.92, "growth_for_these_energies": {"favours_the_defect": "most", "chemical_potentials_from_elements_at_0_K_eV": {"C": 0.0, "Mg": -2.88}, "in_equilibrium_with": ["the phases into which the crystal would decompose, in its place", "elemental C", "solid MgSe₂ from the Materials Project", "solid MgSe from the Materials Project"]}, "unpaired_electrons": {"+2": 0, "+1": 1, "0": 0, "-1": 1, "-2": null}, "capture_of_a_carrier": {"charge_before": 1, "captures": "electron", "zero_phonon_line_eV": 1.55, "relaxation_energy_eV": 1.12, "mean_phonon_energy_meV": null, "huang_rhys_factor": null, "classical_barrier_to_nonradiative_capture_eV": null, "emission_peak_if_radiative_eV": null, "emission_width_at_300_K_eV": null}}, "bader_charges": {"method": "Bader's partition of r²SCAN+rVV10's density in our DFT code, on VASP's structures and spins, in units of e. They are usually much smaller than formal charges.", "by_the_cell's_charge": {"+2": {"guest": -0.4, "atom_that_it_replaces": 1.65, "nearest_neighbours": [{"element": "Se", "count": 4, "mean_charge": -0.48, "in_the_perfect_crystal": -1.25}]}, "+1": {"guest": -0.43, "atom_that_it_replaces": 1.65, "nearest_neighbours": [{"element": "Se", "count": 3, "mean_charge": -0.46, "in_the_perfect_crystal": -1.25}]}, "0": {"guest": -1.01, "atom_that_it_replaces": 1.65, "nearest_neighbours": [{"element": "Zn", "count": 1, "mean_charge": 0.9, "in_the_perfect_crystal": 0.85}, {"element": "Se", "count": 1, "mean_charge": 0.54, "in_the_perfect_crystal": -1.25}]}, "−1": {"guest": -0.97, "atom_that_it_replaces": 1.65, "nearest_neighbours": [{"element": "Zn", "count": 1, "mean_charge": 0.88, "in_the_perfect_crystal": 0.85}, {"element": "Se", "count": 1, "mean_charge": 0.18, "in_the_perfect_crystal": -1.25}]}, "−2": {"guest": -1.03, "atom_that_it_replaces": 1.65, "nearest_neighbours": [{"element": "Mg", "count": 1, "mean_charge": 1.66, "in_the_perfect_crystal": 1.64}, {"element": "Zn", "count": 1, "mean_charge": 0.87, "in_the_perfect_crystal": 0.85}, {"element": "Se", "count": 1, "mean_charge": -0.18, "in_the_perfect_crystal": -1.25}]}}}, "second_code": {"method": "Our DFT code repeated the stable states in r²SCAN+rVV10 as single points on VASP's structures and spins, with its own PAW files and its own energies of the elements. It then searched each for a lower electronic state, with the spin free and the atoms held. The structures, the band edges, any change in a larger supercell and any hydrogen-like estimate are taken from the first calculation, so those aren't checked.", "levels_above_valence_band": {"(+2/+1)": {"VASP_eV": 1.03, "dft_eV": 1.05, "difference_as_percent_of_the_gap": 0.7}, "(+1/0)": {"VASP_eV": 1.4, "dft_eV": 1.39, "difference_as_percent_of_the_gap": -0.2}, "(0/−1)": {"VASP_eV": 1.82, "dft_eV": 1.83, "difference_as_percent_of_the_gap": 0.3}, "(−1/−2)": {"VASP_eV": 2.54, "dft_eV": 2.54, "difference_as_percent_of_the_gap": 0.3}}, "formation_energy_from_the_elements_in_mid_gap": {"VASP_eV": 7.8, "dft_eV": 7.8, "difference_as_percent": 0.0}, "search_by_charge": {"+2": "It found no state more than 0.05 eV lower.", "+1": "It found no state more than 0.05 eV lower.", "0": "It found no state more than 0.05 eV lower.", "−1": "It found no state more than 0.05 eV lower.", "−2": "It found no state more than 0.05 eV lower."}}, "g0w0": {"method": "Our DFT code ran G₀W₀ from r²SCAN, without spin–orbit coupling, on the host's own cell, with a k-mesh of 4×4×3, and on the defect's closed shells, with the supercell's 48 sites and one k-point. A closed shell's quasiparticle gives the level with the atoms held, and our own code corrects that for the cell's size, taking its charge as a point. VASP's energy of the relaxation that follows is added where an electron leaves, and subtracted where one arrives. A level that takes several electrons at once is the mean of its steps. These levels weren't converged in the cell's size or checked against measurements, and a d or f level can depend strongly on the functional from which G₀W₀ starts.", "host's_gap_eV": 3.52, "levels": {"(+2/+1)": {"r²SCAN+rVV10's_level_as_percent_of_HSE06's_gap": 35, "G₀W₀'s_level_above_its_valence_band_eV": 1.51, "as_percent_of_its_gap": 43, "steps": [{"from_charge": 2, "to_charge": 1, "G₀W₀'s_level_with_the_atoms_held_eV": 2.23, "r²SCAN+rVV10's_relaxation_energy_eV": 0.78, "change_in_a_larger_supercell_eV": 0.07}]}, "(+1/0)": {"r²SCAN+rVV10's_level_as_percent_of_HSE06's_gap": 47, "G₀W₀'s_level_above_its_valence_band_eV": 1.62, "as_percent_of_its_gap": 46, "steps": [{"from_charge": 0, "to_charge": 1, "G₀W₀'s_level_with_the_atoms_held_eV": 0.42, "r²SCAN+rVV10's_relaxation_energy_eV": 1.25, "change_in_a_larger_supercell_eV": -0.06}]}, "(0/−1)": {"r²SCAN+rVV10's_level_as_percent_of_HSE06's_gap": 62, "G₀W₀'s_level_above_its_valence_band_eV": 2.15, "as_percent_of_its_gap": 61, "steps": [{"from_charge": 0, "to_charge": -1, "G₀W₀'s_level_with_the_atoms_held_eV": 2.81, "r²SCAN+rVV10's_relaxation_energy_eV": 0.65, "change_in_a_larger_supercell_eV": -0.01}]}}}}, "HSE06": {"method": {"name": "HSE06 supercell at one k-point, with the atoms relaxed from where r²SCAN+rVV10 left them after a search in PBEsol, and from its own state with a further hole, and corrected for its size, with r²SCAN+rVV10's changes of energy in a larger supercell of 96 atoms", "program": "Our DFT code, after the semilocal runs in VASP 6.6.1, with our own scripts for the search, the relaxations and the size correction", "known_error": "As it's run here, against 18 measured levels of s and p elements on a site (13 in Si or Ge), this method was 0.08 eV off on average, or 9% of the gap (36% at worst), and mostly too high, where guessing mid-gap is 32% off. That passed our mark. The tests of the method as it's run here weren't blind: the calculation, and our rules for which values count, were refined after results on those cases had been seen, though nothing was fitted to them."}, "values": {"host_band_gap_eV": 2.94, "stable_charges": [2, 1, 0, -1, -2], "transition_levels": [{"charges": "+2/+1", "above_valence_band_eV": 1.17, "below_conduction_band_eV": 1.77}, {"charges": "+1/0", "above_valence_band_eV": 1.71, "below_conduction_band_eV": 1.23}, {"charges": "0/-1", "above_valence_band_eV": 1.82, "below_conduction_band_eV": 1.12}, {"charges": "-1/-2", "above_valence_band_eV": 2.61, "below_conduction_band_eV": 0.33}], "capture_of_a_carrier": {"charge_before": 0, "captures": "hole", "zero_phonon_line_eV": 1.71, "relaxation_energy_eV": 1.75, "mean_phonon_energy_meV": null, "huang_rhys_factor": null, "classical_barrier_to_nonradiative_capture_eV": null, "emission_peak_if_radiative_eV": null, "emission_width_at_300_K_eV": null}}}, "DD-RSH-CAM": {"method": {"name": "DD-RSH-CAM supercell at one k-point, with the atoms relaxed from where r²SCAN+rVV10 left them after a search in PBEsol, and from its own state with a further hole, and corrected for its size, with r²SCAN+rVV10's changes of energy in a larger supercell of 96 atoms", "program": "Our DFT code, after the semilocal runs in VASP 6.6.1, with our own scripts for the search, the relaxations and the size correction", "known_error": "As it's run here, against 16 measured levels of s and p elements on a site (13 in Si or Ge), this method was 0.10 eV off on average, or 10% of the gap (42% at worst), and mostly too high, where guessing mid-gap is 31% off. That passed our mark. It gave no value for 2 more. The tests of the method as it's run here weren't blind: the calculation, and our rules for which values count, were refined after results on those cases had been seen, though nothing was fitted to them."}, "values": {"host_band_gap_eV": 3.75, "stable_charges": [2, 1, -1, -2], "further_charges_may_be_stable": true, "transition_levels": [{"charges": "+2/+1", "above_valence_band_eV": 1.53, "below_conduction_band_eV": 2.22}, {"charges": "+1/-1", "above_valence_band_eV": 2.27, "below_conduction_band_eV": 1.48}, {"charges": "-1/-2", "above_valence_band_eV": 3.02, "below_conduction_band_eV": 0.73}]}}}, "formation_energy_from_the_elements_in_mid_gap": {"about": "The guest comes from its element at 0 K, and any atom that it replaces returns to its own, so no compound limits their chemical potentials. The Fermi level is in the middle of HSE06's gap, and each method has its own lowest charge there. The elements have r²SCAN's structures and magnetic orders in each method, but for weak moments and moves worth under 0.05 eV, and any change that r²SCAN found in a larger supercell is added in each, unless the notes on HSE06 say otherwise. Unless it's noted otherwise, the r²SCAN and rev-vdW-DF2 values are VASP's, shifted by our DFT code's difference from it on single points in r²SCAN. The HSE06 value comes from the same code and supercells as its levels, with no dispersion forces. The rev-vdW-DF2 value comes from single points in VASP on r²SCAN's structures and spins, at each charge within 0.5 eV of the lowest in r²SCAN. HSE06's and rev-vdW-DF2's formation energies haven't been checked against measurements. The charge in mid-gap is 0 in r²SCAN+rVV10, +1 in HSE06, 0 in rev-vdW-DF2.", "r²SCAN+rVV10": {"program": "VASP, shifted towards our DFT code", "charge": 0, "energy_eV": 7.8}, "HSE06": {"program": "our DFT code", "charge": 1, "energy_eV": 7.73, "by_charge_with_fermi_level_at_valence_band_top_eV": {"+2": 5.09, "+1": 6.26, "0": 7.97, "−1": 9.8, "−2": 12.41}}, "rev-vdW-DF2": {"program": "VASP, shifted towards our DFT code", "charge": 0, "energy_eV": 7.14}, "agreement": {"on_the_sign": "they agree", "spread_eV": 0.66, "spread_as_percent_of_the_mean_size": 9}}, "explaining_quantities": {"about": "These are for the first supercell, and the charges that came out stable, except those whose energy is only an estimate. Each functional relaxes from the last one's structure, and stops once it's predicted to gain under 8 meV more (16 in r²SCAN, after its first step), so distances may be a few hundredths of an Å off its own minimum, or still the last one's. One k-point can split bonds that should be equal, by as much as 6% for a soft centre in a narrow gap, and so a splitting of that size doesn't show a real distortion. A guest's move off its site may be false too. Orbitals are Kohn–Sham ones at the supercell's one k-point, which misses the band edges, and count from that functional's own valence-band top with no correction for the cell's charge, so they aren't transition levels. The nearest atoms needn't all be bonded.", "host_band_edges_on_r²SCAN+rVV10's_structure_with_the_mean_potentials_aligned": {"r²SCAN+rVV10": {"valence_band_top_eV": 0.0, "conduction_band_bottom_eV": 2.42}, "HSE06": {"valence_band_top_eV": -0.35, "conduction_band_bottom_eV": 2.6}}, "host_static_permittivity_in_r²SCAN_principal_values": [7.8, 8.1, 8.1], "r²SCAN+rVV10": {"moments_and_shares": "within VASP's atomic spheres", "nearest_atoms_of_the_replaced_atom_Å": {"Se": [2.55, 2.55, 2.55, 2.55]}, "by_charge": {"+2": {"nearest_atoms_Å": {"Se": [2.05, 2.05, 2.05, 2.05]}, "guest_off_its_site_Å": 0.02, "largest_move_of_a_host_atom_Å": 0.51, "the_cell's_moment_μB": 0, "highest_filled_orbital": {"eV": -0.25, "percent_on_the_guest": 0}, "lowest_empty_orbital": {"eV": 1.73, "percent_on_the_guest": 25}}, "+1": {"nearest_atoms_Å": {"Se": [1.96, 1.97, 1.98, 2.95]}, "guest_off_its_site_Å": 0.5, "largest_move_of_a_host_atom_Å": 0.5, "the_cell's_moment_μB": 1, "moment_on_the_guest_μB": 0.42, "highest_filled_orbital": {"eV": 0.75, "percent_on_the_guest": 34}, "lowest_empty_orbital": {"eV": 2.32, "percent_on_the_guest": 24}}, "0": {"nearest_atoms_Å": {"Se": [1.71], "Zn": [2.04, 3.43], "Mg": [2.29]}, "guest_off_its_site_Å": 2.61, "largest_move_of_a_host_atom_Å": 1.44, "the_cell's_moment_μB": 0, "highest_filled_orbital": {"eV": 0.26, "percent_on_the_guest": 1}, "lowest_empty_orbital": {"eV": 1.64, "percent_on_the_guest": 19}}, "-1": {"nearest_atoms_Å": {"Se": [1.75], "Zn": [2.0, 3.48], "Mg": [2.21]}, "guest_off_its_site_Å": 2.91, "largest_move_of_a_host_atom_Å": 1.07, "the_cell's_moment_μB": 1, "moment_on_the_guest_μB": 0.2, "highest_filled_orbital": {"eV": 1.0, "percent_on_the_guest": 21}, "lowest_empty_orbital": {"eV": 1.93, "percent_on_the_guest": 43}}, "-2": {"is_settled": false, "nearest_atoms_Å": {"Se": [1.82], "Zn": [1.94, 3.41], "Mg": [2.18]}, "guest_off_its_site_Å": 3.0, "largest_move_of_a_host_atom_Å": 0.95, "the_cell's_moment_μB": 2, "moment_on_the_guest_μB": 0.64, "highest_filled_orbital": {"eV": 1.62, "percent_on_the_guest": 40}, "lowest_empty_orbital": {"eV": 2.48, "percent_on_the_guest": 30}}}}, "HSE06": {"moments_and_shares": "Hirshfeld's and Voronoi's, in our DFT code", "nearest_atoms_of_the_replaced_atom_Å": {"Se": [2.54, 2.54, 2.54, 2.54]}, "by_charge": {"+2": {"nearest_atoms_Å": {"Se": [2.03, 2.04, 2.04, 2.04]}, "guest_off_its_site_Å": 0.02, "largest_move_of_a_host_atom_Å": 0.51, "the_cell's_moment_μB": 0, "highest_filled_orbital": {"eV": -0.28, "percent_on_the_guest": 0}, "lowest_empty_orbital": {"eV": 2.53, "percent_on_the_guest": 17}}, "+1": {"nearest_atoms_Å": {"Se": [1.93, 1.93, 1.94, 3.06]}, "largest_move_of_a_host_atom_Å": 0.52, "the_cell's_moment_μB": 1, "moment_on_the_guest_μB": 0.57, "highest_filled_orbital": {"eV": 0.76, "percent_on_the_guest": 33}, "lowest_empty_orbital": {"eV": 2.93, "percent_on_the_guest": 45}}, "0": {"nearest_atoms_Å": {"Se": [1.68], "Zn": [2.06, 3.46], "Mg": [2.3]}, "guest_off_its_site_Å": 2.58, "largest_move_of_a_host_atom_Å": 1.45, "the_cell's_moment_μB": 0, "highest_filled_orbital": {"eV": 0.24, "percent_on_the_guest": 2}, "lowest_empty_orbital": {"eV": 2.34, "percent_on_the_guest": 21}}, "-1": {"nearest_atoms_Å": {"Se": [1.73], "Zn": [2.01, 3.47], "Mg": [2.22]}, "guest_off_its_site_Å": 2.91, "largest_move_of_a_host_atom_Å": 1.07, "the_cell's_moment_μB": 1, "moment_on_the_guest_μB": 0.29, "highest_filled_orbital": {"eV": 0.96, "percent_on_the_guest": 21}, "lowest_empty_orbital": {"eV": 2.62, "percent_on_the_guest": 26}}, "-2": {"nearest_atoms_Å": {"Se": [1.81], "Zn": [1.95, 3.39], "Mg": [2.18]}, "guest_off_its_site_Å": 3.0, "largest_move_of_a_host_atom_Å": 0.95, "the_cell's_moment_μB": 2, "moment_on_the_guest_μB": 0.98, "highest_filled_orbital": {"eV": 1.64, "percent_on_the_guest": 42}, "lowest_empty_orbital": {"eV": 3.17, "percent_on_the_guest": 32}}}}, "DD-RSH-CAM": {"moments_and_shares": "Hirshfeld's and Voronoi's, in our DFT code", "nearest_atoms_of_the_replaced_atom_Å": {"Se": [2.54, 2.54, 2.54, 2.54]}, "by_charge": {"+2": {"nearest_atoms_Å": {"Se": [2.02, 2.03, 2.03, 2.03]}, "guest_off_its_site_Å": 0.02, "largest_move_of_a_host_atom_Å": 0.52, "the_cell's_moment_μB": 0, "highest_filled_orbital": {"eV": -0.28, "percent_on_the_guest": 0}, "lowest_empty_orbital": {"eV": 3.18, "percent_on_the_guest": 16}}, "+1": {"nearest_atoms_Å": {"Se": [1.93, 1.93, 1.94, 3.03]}, "guest_off_its_site_Å": 0.58, "largest_move_of_a_host_atom_Å": 0.51, "the_cell's_moment_μB": 1, "moment_on_the_guest_μB": 0.59, "highest_filled_orbital": {"eV": 0.69, "percent_on_the_guest": 29}, "lowest_empty_orbital": {"eV": 3.75, "percent_on_the_guest": 43}}, "-1": {"nearest_atoms_Å": {"Se": [1.72], "Zn": [2.04, 3.45], "Mg": [2.22]}, "guest_off_its_site_Å": 2.93, "largest_move_of_a_host_atom_Å": 1.04, "the_cell's_moment_μB": 1, "moment_on_the_guest_μB": 0.31, "highest_filled_orbital": {"eV": 1.0, "percent_on_the_guest": 20}, "lowest_empty_orbital": {"eV": 3.45, "percent_on_the_guest": 47}}, "-2": {"nearest_atoms_Å": {"Se": [1.81], "Zn": [1.96, 3.38], "Mg": [2.18]}, "guest_off_its_site_Å": 3.01, "largest_move_of_a_host_atom_Å": 0.94, "the_cell's_moment_μB": 2, "moment_on_the_guest_μB": 1.04, "highest_filled_orbital": {"eV": 1.66, "percent_on_the_guest": 39}, "lowest_empty_orbital": {"eV": 4.04, "percent_on_the_guest": 33}}}}}, "structure": {"host": {"relaxed_in": "r²SCAN+rVV10", "relaxed_by": "our DFT code", "cell": {"a": 4.081, "c": 5.816}, "sites": [["Mg", "1a", 0, 0, 0], ["Zn", "1c", 0.5, 0.5, 0.5], ["Se", "2g", 0, 0.5, 0.2628]], "starting_structure": "an ordered model of a disordered alloy, made by putting other elements into a structure from the Materials Project or the Crystallography Open Database and relaxing it with the learned potential PET-OMat"}, "defect_in_r²SCAN+rVV10": {"supercell_vectors_Å": [[-4.081, -8.161, -5.816], [4.081, -8.161, 5.816], [-8.161, 4.081, 5.816]], "the_16_nearest_atoms_from_the_guest_by_charge_Å": {"+2": [["Se", 0.01, -1.66, 1.2], ["Se", 1.65, 0.01, -1.22], ["Se", -1.65, 0.0, -1.22], ["Se", -0.01, 1.65, 1.22], ["Mg", -4.0, 0.05, 0.12], ["Zn", 1.92, -2.09, -2.82], ["Zn", -2.1, -1.95, 2.82], ["Zn", 2.12, 1.9, 2.84], ["Mg", 4.05, -0.04, 0.01], ["Zn", -1.92, 2.14, -2.86], ["Zn", 1.97, 2.14, -2.83], ["Zn", 2.14, -1.92, 2.86], ["Zn", -2.13, 1.93, 2.88], ["Mg", 0.01, 4.07, -0.04], ["Mg", -0.02, -4.09, -0.08], ["Zn", -1.95, -2.13, -2.89]], "+1": [["Se", 1.66, 0.25, -1.02], ["Se", -1.66, 0.27, -1.02], ["Se", 0.01, -1.36, 1.45], ["Se", -0.07, 2.36, 1.76], ["Zn", -1.97, -1.75, -2.59], ["Zn", 1.97, -1.75, -2.61], ["Mg", 0.0, -3.73, 0.26], ["Mg", 3.94, 0.37, 0.41], ["Mg", -3.95, 0.44, 0.42], ["Zn", -2.08, -1.5, 3.11], ["Zn", 1.94, 2.49, -2.53], ["Zn", -1.9, 2.53, -2.55], ["Zn", 2.15, -1.54, 3.2], ["Se", 0.0, -1.65, -4.04], ["Zn", 1.89, 2.44, 3.17], ["Se", -2.08, -3.74, -1.18]], "0": [["Se", -1.3, -1.03, 0.42], ["Zn", 0.01, 1.59, -1.28], ["Mg", 1.79, -0.37, 1.37], ["Zn", -0.06, -2.97, -1.72], ["Se", -0.08, 3.69, -0.04], ["Se", 1.98, 1.58, -2.76], ["Se", -2.01, 1.59, -2.78], ["Se", 1.93, 1.6, 2.98], ["Se", -2.13, 1.44, 2.93], ["Se", 3.93, -0.45, -0.02], ["Se", -4.0, -0.47, -0.13], ["Se", 2.01, -2.47, -2.79], ["Se", 1.92, -2.43, 2.95], ["Se", -2.12, -2.51, -2.86], ["Mg", 2.01, 3.61, 1.41], ["Mg", -2.1, 3.53, 1.54]], "-1": [["Se", -1.08, -1.33, 0.37], ["Zn", -0.27, 1.48, -1.32], ["Mg", 1.59, -0.49, 1.45], ["Zn", -0.4, -3.05, -1.62], ["Se", 1.72, 1.45, -2.78], ["Se", -0.39, 3.56, -0.02], ["Se", 3.69, -0.62, -0.01], ["Se", 1.65, 1.47, 3.07], ["Se", -2.35, 1.43, -2.72], ["Se", -2.4, 1.29, 2.96], ["Mg", 1.66, 3.45, 1.46], ["Se", 1.68, -2.65, -2.75], ["Zn", 3.75, 1.42, -1.39], ["Se", 1.63, -2.58, 3.01], ["Se", -4.29, -0.62, 0.07], ["Mg", -2.41, 3.39, 1.58]], "-2, not settled": [["Se", -0.92, -1.53, 0.37], ["Zn", -0.31, 1.38, -1.33], ["Mg", 1.51, -0.72, 1.39], ["Zn", -0.39, -3.08, -1.42], ["Se", -0.44, 3.44, -0.01], ["Se", 1.68, 1.29, -2.84], ["Se", 1.63, 1.23, 3.06], ["Se", 3.66, -0.83, -0.02], ["Se", -2.4, 1.24, -2.71], ["Mg", 1.6, 3.23, 1.48], ["Se", -2.43, 1.07, 2.94], ["Zn", 3.69, 1.21, -1.41], ["Se", 1.64, -2.86, -2.75], ["Mg", -2.44, 3.17, 1.57], ["Se", 1.6, -2.78, 3.02], ["Se", -4.37, -0.82, 0.07]]}}}, "notes": {"on all the methods": ["Charges from +2 to −4 were calculated, in a supercell of 48 atoms whose images lie 10.8 Å apart. There, at one mean-value k-point, away from Γ, VASP relaxed 91 defect structures with PBEsol, and then, with r²SCAN+rVV10, the best at each charge that the defect held. A relaxation stops, often at its first step in the second functional, once it is predicted to gain under 4 meV more in the first or 8 meV in the second (16 after its first step), and that gain is counted. One that runs out of steps may have up to 50 meV left. The size correction (after Kumagai and Oba) uses a static permittivity of 7.8 to 8.1 by axis. Of the structures in PBEsol, 48 began from random distortions, at charges of +2, +1, 0, −1, −2 and −3, and one of these came to no usable end. Where PBEsol left other forms near the best there, the lowest few were relaxed in r²SCAN+rVV10 too. Last, ten in PBEsol began from the best structure of a nearby charge, which led to a lower state at a charge of 0 and −2. That stage, with its finds carried to nearby charges, lowered the first supercell's own state by 0.12 eV at 0, 0.37 eV at −1, 0.80 eV at −2 and 0.15 eV at −3. Since the first supercell's size can decide between close structures, one more of them, at a charge of +1, was relaxed in r²SCAN+rVV10 in a larger one too. No clearly lower state came of that. Its best at −4 was so far from stable in PBEsol that it was taken no further.", "Only the nearest neighbours are listed, so longer bonds may be left out.", "Every value leaves out spin–orbit coupling, which in r²SCAN+rVV10 narrows the host's gap by 0.12 eV (5%).", "The host was relaxed with its symmetry kept. On a coarser k-mesh that both codes took, VASP's gap with the supercell's PAW files differs from our DFT code's in HSE06 by −0.015 eV (−0.5%), and in DD-RSH-CAM by −0.023 eV (−0.6%).", "DD-RSH-CAM's share of exact exchange comes from the electronic permittivity in r²SCAN, and wasn't made self-consistent. Fitted to the screening in the random-phase approximation on r²SCAN's bands, its inverse range is 1.19 Å⁻¹.", "The search can still miss a lower structure. In 91 settled defects of a random sample, twelve further random starting structures at each charge that they held lowered the least energy at some Fermi level by over 0.1 eV in 11, in r²SCAN's first supercell. The median of those falls was 0.4 eV (17% of the gap), and the largest 1.9 eV. Counting unstable charges too, 27 of 424 states fell by over 0.1 eV. This record's values include no such further random structures.", "At a charge of 0, −1 and −3, the search's last stage replaced its earlier state, for a gain of under 0.5 eV. That earlier state could still be the lower in a larger supercell or a hybrid.", "To scale any error here, 0.1 eV is 3.4% of this crystal's gap in HSE06. The tests and other runs of ours that the methods' notes cite mostly used earlier builds of the programs."], "on r²SCAN+rVV10": ["Aligned by the mean electrostatic potential, HSE06's valence-band top lies 0.35 eV below r²SCAN+rVV10's, and its conduction-band bottom 0.17 eV above r²SCAN+rVV10's, whose gap is 2.42 eV with the supercell's settings. Unless it is said below, a deep level stays put while those edges move, so its depth changes by that edge's shift.", "With r²SCAN+rVV10, VASP also relaxed the states that are stable or nearly so in a larger supercell, of 96 atoms whose images lie 14.2 Å apart, and corrected them likewise. That changed their energies by 0.00 eV at +2, +0.07 eV at +1, +0.01 eV at 0, 0.00 eV at −1 and −0.04 eV at −2. The results include those changes, while the structures and the relaxation that follows a capture are the first cell's. Any other charge takes the change of the nearest one that was repeated. Counting from the valence-band top, the first cell alone gave (+2/+1) at 0.96 eV; (+1/0) at 1.45 eV; (0/−1) at 1.83 eV; (−1/−2) at 2.58 eV.", "At a charge of +2, it has 4 Se at 2.05 Å, where Mg had 4 Se at 2.55 Å. At a charge of +1, with one unpaired electron and 72% of the atoms' spin on one C, it has 3 Se at 1.97 Å, where Mg had 4 Se at 2.55 Å (of which 1 Se is now 2.95 Å away), and lies 0.5 Å off the site. At a charge of 0, it has 1 Se at 1.71 Å and 1 Zn at 2.04 Å, where Mg had 4 Se at 2.55 Å (of which 3 Se are now 3.90 to 4.41 Å away), and lies 2.6 Å off the site, and one Se atom has moved 1.4 Å towards the defect's site, and two Se have formed a bond of 2.82 Å. At a charge of −1, with one unpaired electron and 73% of the atoms' spin on one Se and one C, it has 1 Se at 1.75 Å and 1 Zn at 2.00 Å, where Mg had 4 Se at 2.55 Å (of which 3 Se are now 4.02 to 4.69 Å away), and lies 2.9 Å off the site, and one Se atom has moved 1.1 Å towards the defect's site. At a charge of −2, with two unpaired electrons and 56% of the atoms' spin on one C, it has 1 Se at 1.82 Å, 1 Zn at 1.94 Å and 1 Mg at 2.18 Å, where Mg had 4 Se at 2.55 Å (of which 3 Se are now 3.96 to 4.87 Å away), and lies 3.0 Å off the site, and one Se atom has moved 0.9 Å off its site.", "These energies put the crystal 29 meV per atom above its competing phases of other formulas, which is within the functional's error, so it is taken as level with them, which narrows the chemical potentials' range or fixes them.", "At a charge of +1 the defect can capture an electron from the conduction-band bottom, which frees 1.55 eV. The atoms then rearrange, by 14.9 amu^½ Å in mass-weighted distance, and give 1.12 eV to phonons, so the emission peaks at 0.43 eV. Of that relaxation, 0.12 eV is the correction for the cell's size, mostly for the ions' polarisation beyond it. The motion and its forces are only those within the cell. An atom moves by 1.5 Å or more, even to the nearest copy of the final structure. Any error in HSE06's gap passes into these energies. One pair of parabolas doesn't describe so long a move, so the phonons' energy, the Huang–Rhys factor and the barrier can't be trusted. By these energies so much of what the capture frees goes to phonons that it would hardly give light, so its peak and width are only for information. In our tests of an earlier version of this method in GaN, emission peaks were 0.15 to 0.9 eV too low, or 4 to 26% of its gap.", "The spin isn't settled, since in the first supercell, with no unpaired electrons the charge of −2 lies only about 0.04 eV higher than with two.", "The size correction reaches 2.1 eV in the first supercell, so the energy at a charge of −3 is less sure. HSE06 often makes so wide a gap too narrow, by a few tenths of an eV or, in the widest, by over 2 eV, so levels may lie further from one edge or both than is given, and one just inside the true gap may be missed. The edges' error also passes into the formation energies of charged states, and of those with a shallow or localised carrier.", "The chemical potentials rest on energies at 0 K in r²SCAN+rVV10, by our DFT code, of the elements, the host and any competing phases, each relaxed within its symmetry and searched for lower magnetic states in small cells. Those phases were picked from lists of known and predicted crystals by earlier calculations and learned potentials' estimates, so one may have been missed. Unmeasured cells that seem to be only the host with a little of the guest weren't counted.", "At a charge of 0, −1 and −2 it has moved so far that it is really an interstitial beside a vacancy."], "on HSE06": ["Our DFT code then relaxed the perfect cell and eight of the defect's structures in HSE06, on the same lattice but without dispersion forces. The perfect cell's atoms moved by up to 0.01 Å, which gained 0.00 eV, and the defect's structures were given the same moves beforehand. The valence-band top and the gap of 2.94 eV are HSE06's by our DFT code for the crystal's own cell, whose atoms were relaxed likewise, but on a k-mesh and with its symmetry kept. That hardly changed the gap.", "At each structure's end our DFT code searched for a lower electronic state, with the net spin free. The atoms were held in that search, so it can miss a state that is lower only once they have moved. For the states that count it found none more than 0.03 eV lower.", "At a charge of −1 the defect was also relaxed from this hybrid's state at a charge of −2, with a further hole put on another Se nearby, which gave no clearly lower state with that hole trapped.", "With r²SCAN+rVV10, VASP also relaxed the states that are stable or nearly so in a larger supercell, of 96 atoms whose images lie 14.2 Å apart, and corrected them likewise. That changed their energies by 0.00 eV at +2, +0.07 eV at +1, +0.01 eV at 0, 0.00 eV at −1 and −0.04 eV at −2. HSE06 wasn't run in that cell, and its energies at those charges are given the same changes. Any other charge takes the change of the nearest one that was repeated.", "As the Fermi level rises through the gap, the defect's charge goes from +2 to +1, then 0, then −1, then −2. (+2/+1) lies 1.17 eV above the valence-band top and 1.77 eV below the conduction-band bottom. (+1/0) lies 1.71 eV above the valence-band top and 1.23 eV below the conduction-band bottom. (0/−1) lies 1.82 eV above the valence-band top and 1.12 eV below the conduction-band bottom. (−1/−2) lies 2.61 eV above the valence-band top and 0.33 eV below the conduction-band bottom.", "Counting from the valence-band top, the study from r²SCAN+rVV10's energies, in the same gap, has (+2/+1) at 1.03 eV; (+1/0) at 1.40 eV; (0/−1) at 1.82 eV; (−1/−2) at 2.54 eV.", "At a charge of +2, it has 4 Se at 2.04 Å, where Mg had 4 Se at 2.55 Å. At a charge of +1, with one unpaired electron and 57% of the atoms' spin on one C, it has 3 Se at 1.94 Å, where Mg had 4 Se at 2.55 Å (of which 1 Se is now 3.06 Å away), and lies 0.6 Å off the site. At a charge of 0, it has 1 Se at 1.68 Å, where Mg had 4 Se at 2.55 Å (of which 3 Se are now 3.86 to 4.38 Å away), and lies 2.6 Å off the site, and one Se atom has moved 1.5 Å towards the defect's site, and two Se have formed a bond of 2.75 Å. At a charge of −1, with one unpaired electron and 70% of the atoms' spin on one Se and one C, it has 1 Se at 1.73 Å and 1 Zn at 2.01 Å, where Mg had 4 Se at 2.55 Å (of which 3 Se are now 3.99 to 4.63 Å away), and lies 2.9 Å off the site, and one Se atom has moved 1.1 Å towards the defect's site. At a charge of −2, with two unpaired electrons and 72% of the atoms' spin on one C and one Se, it has 1 Se at 1.81 Å, 1 Zn at 1.95 Å and 1 Mg at 2.18 Å, where Mg had 4 Se at 2.55 Å (of which 3 Se are now 3.96 to 4.82 Å away), and lies 3.0 Å off the site, and one Se atom has moved 1.0 Å off its site.", "The defect's own relaxation in HSE06 gained 0.01 eV at +2, 0.03 eV at +1, 0.04 eV at 0, 0.02 eV at −1, 0.01 eV at −2 and 0.01 eV at −3.", "At a charge of 0 the defect can capture a hole from the valence-band top, which frees 1.71 eV. The atoms then rearrange, by 14.8 amu^½ Å in mass-weighted distance, and give 1.75 eV to phonons, which is more than that, so it gives off no light. Of that relaxation, 0.12 eV is the correction for the cell's size, mostly for the ions' polarisation beyond it. The motion and its forces are only those within the cell. An atom moves by 1.5 Å or more, even to the nearest copy of the final structure. Any error in HSE06's gap passes into these energies. So this capture's relaxation probably includes a step from one well to another, which one pair of parabolas doesn't describe, and no phonon energy, Huang–Rhys factor, barrier or width is given. With the atoms held, the captured hole's level lies near its band as the supercell's own run has that, which needn't be at the edge from which these energies count. So it may be mixed with that band's states, which would weaken the forces, and the phonons' energy, the Huang–Rhys factor and any emission's width aren't settled. This hybrid's light, as it's calculated here, wasn't checked against measurement.", "The charge 0 is stable by only 0.06 eV, which is within this method's error, so it may not be stable at all. HSE06 often makes so wide a gap too narrow, by a few tenths of an eV or, in the widest, by over 2 eV, so levels may lie further from one edge or both than is given, and one just inside the true gap may be missed.", "The search can miss holes that are trapped on separate anions, and the hybrid was given a further start for them only where its notes say so, on one choice of atoms. So a state with several holes may lie lower than any here, by some tenths of an eV or more, which would move or add levels on the valence band's side.", "A further hole began with its spin parallel to the others. ", "At a charge of 0, −1 and −2 it has moved so far that it is really an interstitial beside a vacancy."], "on DD-RSH-CAM": ["Our DFT code then relaxed the perfect cell and eight of the defect's structures in DD-RSH-CAM, on the same lattice but without dispersion forces. The perfect cell's atoms moved by up to 0.02 Å, which gained 0.04 eV, and the defect's structures were given the same moves beforehand. The valence-band top and the gap of 3.75 eV are DD-RSH-CAM's by our DFT code for the crystal's own cell, whose atoms were relaxed likewise, but on a k-mesh and with its symmetry kept. That widened the gap by 0.01 eV. DD-RSH-CAM's share of exact exchange falls from 100% at short range to 19% at long range, which is the inverse of the crystal's electronic permittivity, and is half way between at 0.4 Å.", "At each structure's end our DFT code searched for a lower electronic state, with the net spin free. The atoms were held in that search, so it can miss a state that is lower only once they have moved. For the states that count it found none more than 0.03 eV lower.", "At a charge of −1 the defect was also relaxed from this hybrid's state at a charge of −2, with a further hole put on another Se nearby, which gave no clearly lower state with that hole trapped.", "With r²SCAN+rVV10, VASP also relaxed the states that are stable or nearly so in a larger supercell, of 96 atoms whose images lie 14.2 Å apart, and corrected them likewise. That changed their energies by 0.00 eV at +2, +0.07 eV at +1, +0.01 eV at 0, 0.00 eV at −1 and −0.04 eV at −2. DD-RSH-CAM wasn't run in that cell, and its energies at those charges are given the same changes. Any other charge takes the change of the nearest one that was repeated.", "As the Fermi level rises through the gap, the defect's charge goes from +2 to +1, then −1, then −2. (+2/+1) lies 1.53 eV above the valence-band top and 2.22 eV below the conduction-band bottom. (+1/−1) lies 2.27 eV above the valence-band top and 1.48 eV below the conduction-band bottom. It takes more than one electron at once, but there the charge 0 lies 0.08 eV higher, so near that a negative U isn't shown. (−1/−2) lies 3.02 eV above the valence-band top and 0.73 eV below the conduction-band bottom.", "Counting from the valence-band top, the study from r²SCAN+rVV10's energies, in HSE06's gap of 2.9 eV, has (+2/+1) at 1.03 eV; (+1/0) at 1.40 eV; (0/−1) at 1.82 eV; (−1/−2) at 2.54 eV. That puts (+2/+1) 1.91 eV, (+1/0) 1.55 eV, (0/−1) 1.12 eV and (−1/−2) 0.41 eV below HSE06's conduction-band bottom.", "At a charge of +2, it has 4 Se at 2.03 Å, where Mg had 4 Se at 2.54 Å. At a charge of +1, with one unpaired electron and 59% of the atoms' spin on one C, it has 3 Se at 1.93 Å, where Mg had 4 Se at 2.54 Å (of which 1 Se is now 3.03 Å away), and lies 0.6 Å off the site. At a charge of −1, with one unpaired electron and 73% of the atoms' spin on one Se and one C, it has 1 Se at 1.72 Å and 1 Zn at 2.04 Å, where Mg had 4 Se at 2.54 Å (of which 3 Se are now 4.01 to 4.67 Å away), and lies 2.9 Å off the site, and one Se atom has moved 1.0 Å towards the defect's site. At a charge of −2, with two unpaired electrons and 74% of the atoms' spin on one C and one Se, it has 1 Se at 1.81 Å, 1 Zn at 1.96 Å and 1 Mg at 2.18 Å, where Mg had 4 Se at 2.54 Å (of which 3 Se are now 3.95 to 4.84 Å away), and lies 3.0 Å off the site, and one Se atom has moved 0.9 Å off its site.", "At a charge of 0 it can rearrange, but the best such structure that was found misses being stable by 0.08 eV where it comes nearest: it has 1 Se at 1.68 Å, where Mg had 4 Se at 2.54 Å (of which 3 Se are now 3.85 to 4.37 Å away), and lies 2.6 Å off the site, and one Se atom has moved 1.5 Å towards the defect's site, and two Se have formed a bond of 2.74 Å.", "The defect's own relaxation in DD-RSH-CAM gained 0.02 eV at +2, 0.03 eV at +1, 0.07 eV at 0, 0.04 eV at −1, 0.02 eV at −2 and 0.02 eV at −3.", "The following capture's numbers are only for information, and aren't settled, since one of its two states isn't counted as stable. At a charge of −1 the defect can capture a hole from the valence-band top, which frees 2.20 eV. The atoms then move, by 6.4 amu^½ Å in mass-weighted distance, and give 0.80 eV to phonons, so the emission peaks at 1.40 eV. Of that relaxation, 0.11 eV is the correction for the cell's size, mostly for the ions' polarisation beyond it. The motion and its forces are only those within the cell. By the forces that set off that motion, the phonons' mean energy is 45 meV, and so the Huang–Rhys factor is 18. That makes the band 0.44 eV wide at half its height in the cold, and 0.53 eV at 300 K. The two states' parabolas cross 0.61 eV up, which is the classical barrier to capture without light. Any error in DD-RSH-CAM's gap passes into these energies. This capture is at the level (0/−1), 2.20 eV above the valence-band top and 1.56 eV below the conduction-band bottom. That isn't among the levels above, since the state at a charge of 0 misses being stable by 0.08 eV where it comes nearest. In that state, it has 1 Se at 1.68 Å, where Mg had 4 Se at 2.54 Å (of which 3 Se are now 3.85 to 4.37 Å away), and lies 2.6 Å off the site, and one Se atom has moved 1.5 Å towards the defect's site, and two Se have formed a bond of 2.74 Å.", "The search can miss holes that are trapped on separate anions, and the hybrid was given a further start for them only where its notes say so, on one choice of atoms. So a state with several holes may lie lower than any here, by some tenths of an eV or more, which would move or add levels on the valence band's side.", "A further hole began with its spin parallel to the others. ", "At a charge of −1 and −2 it has moved so far that it is really an interstitial beside a vacancy."]}, "run_times": ["HSE06 single point, with a search for lower states, in our DFT code, 2 runs (48 atoms): 214 to 612 s each on 8 vCPUs (AMD EPYC).", "HSE06 relaxation, with a search for lower states, in our DFT code, 9 runs (48 atoms): 122 to 1,223 s each on 8 vCPUs (AMD EPYC, Intel Xeon).", "HSE06 band edges of the host in our DFT code, 2 runs (4 atoms): 8 s each on 16 vCPUs (AMD EPYC).", "HSE06 relaxation of the host's own cell in our DFT code (4 atoms): 27 s on 8 vCPUs (Intel Xeon).", "DD-RSH-CAM single point, with a search for lower states, in our DFT code, 2 runs (48 atoms): 163 to 452 s each on 8 vCPUs (AMD EPYC, Intel Xeon).", "DD-RSH-CAM relaxation, with a search for lower states, in our DFT code, 9 runs (48 atoms): 577 to 2,586 s each on 8 vCPUs (AMD EPYC, Intel Xeon).", "DD-RSH-CAM band edges of the host in our DFT code, 2 runs (4 atoms): 10 to 22 s each on 16 vCPUs (AMD EPYC, Intel Xeon).", "DD-RSH-CAM relaxation of the host's own cell in our DFT code (4 atoms): 16 s on 8 vCPUs (Intel Xeon).", "HSE06 single point of a reference in our DFT code, 2 runs (2 to 4 atoms): 15 to 16 s each on 8 vCPUs (AMD EPYC).", "r²SCAN+rVV10 single point, with a search for lower states, in our DFT code, 6 runs (48 atoms): 38 to 112 s each on 8 vCPUs (AMD EPYC, Intel Xeon).", "r²SCAN+rVV10 single point of a reference in our DFT code, 2 runs (2 to 4 atoms): 5 to 10 s each on 8 vCPUs (Intel Xeon).", "G₀W₀ of the host in our DFT code (4 atoms): 22 s on 16 vCPUs (Intel Xeon).", "G₀W₀ of a doped supercell in our DFT code, 2 runs (48 atoms): 47 to 122 s each on 16 vCPUs (AMD EPYC)."]}